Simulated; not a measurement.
{"formula": "Sm2MnGa6", "space_group": "Fm-3m", "property": "relaxed structure and formation energy", "method": {"name": "r²SCAN", "program": "our DFT code", "known_error": "On magnetic metals in our tests, it missed measured formation enthalpies by 0.08 eV per atom and volumes by 2% on average. Its competing phases and elements may have used one too. Put on one zero, their energies agreed within 0.13 meV per atom in nine of ten, but about one magnetic run in fifty ended in another state."}, "notes": ["A learned potential took the relaxation's first steps, and DFT finished it. No distortion of lower symmetry was looked for, except any that an order of spins or orbitals brings, so the crystal may be unstable against one.", "The hull is built from a list of measured and predicted phases of these elements, in the same method. Most of those were relaxed by a learned potential and then loosely by DFT, which in a few left the potential's cell as it was.", "The states at the Fermi level are averaged over about 0.1 eV.", "Our list of phases has no other structure of this formula, so none was compared.", "Sm is calculated as trivalent, with its 4f electrons held in the core, so their moment and levels are left out. Its PAW file is pslibrary's, regenerated with an added f projector that was set by agreement with VASP.", "Holding 4f in the core leaves false steps in formation energy from one lanthanide to the next. The energy above the hull mostly cancels these steps. A frozen 4f shell overstates the lanthanides' contraction. In our r²SCAN tests against measured cells, insulators' volumes were typically 2% too large with Pr or Nd and 1 to 2% too small with Dy to Tm, against 0.5% too large with Y, La or Lu.", "r²SCAN can give a metal moments that are too large, or that the real one lacks, and can choose the wrong order."], "structure": {"cell": {"a": 8.806}, "sites": [["Sm", "8c", 0.25, 0.25, 0.25], ["Mn", "4a", 0, 0, 0], ["Ga", "24e", 0.2842, 0, 0]], "relaxed_in": "r²SCAN", "before_relaxation": {"source": "a calculated one from the Materials Project", "space_group": "Fm-3m", "cell": {"a": 8.807}, "sites": [["Sm", "8c", 0.25, 0.25, 0.25], ["Mn", "4a", 0, 0, 0], ["Ga", "24e", 0.2842, 0, 0]]}}, "values": {"formation_energy_eV_per_atom": -0.623, "energy_above_hull_meV_per_atom": 0, "band_gap_eV": 0.0, "states_at_fermi_level_per_eV_per_atom": 0.25, "unenhanced_sommerfeld_coefficient_mJ_per_K2_per_mol_of_atoms": 0.58, "density_g_per_cm3": 7.53, "volume_Å3_per_atom": 18.97, "magnetic_order_without_4f_moments": "ferromagnetic", "kind_of_order_is_decided_in_this_method": true, "net_moment_without_4f_moments_μB_per_formula_unit": 2.66, "dimensions_of_bonding": 3, "is_polar": false, "nearest_neighbours_Å": {"Mn–Ga": 2.5, "Sm–Ga": 3.13}, "neighbours": {"Sm": "12 Ga at 3.13 Å [cuboctahedron]", "Mn": "6 Ga at 2.50 Å [octahedron]", "Ga": "1 Mn at 2.50 Å, 4 Ga at 2.69 Å and 4 Sm at 3.13 Å"}, "shortest_distances_of_other_pairs_Å": {"Sm–Mn": 3.81}, "lowest_mixture_of_other_formulas": [{"formula": "Sm2Ga5", "space_group": "C2/m", "share_of_atoms": 0.778, "formation_energy_eV_per_atom": -0.718, "structure_is_by_analogy": true}, {"formula": "MnGa", "space_group": "P4/mmm", "share_of_atoms": 0.222, "formation_energy_eV_per_atom": -0.236, "structure_is_from": "the Materials Project"}], "energy_above_that_mixture_meV_per_atom": -12}, "notes_on_the_results": {"notes": ["The formation energy is relative to rhombohedral Sm, antiferromagnetic δ-Mn (lower in r²SCAN than its usual form) and α-Ga.", "The relaxed crystal is itself among the listed phases, one from the Materials Project, and the Materials Project or the COD lists a sample in its space group.", "Its electrons could fill whole bands, but these overlap the next by at least 1.86 eV."]}, "run_times": {"relaxation_and_ground_state": ["The learned potential PET-OMat, first guess at the structure, which DFT may not use (9 atoms): 19 s on 4 vCPUs (AMD EPYC).", "Our DFT code, r²SCAN single point, 5 runs (9 atoms, spin-polarised): from 7 s (4×4×4 k-mesh) to 12 s (8×8×8 k-mesh) on 4 vCPUs (AMD EPYC), summing to 44 s.", "Our DFT code, r²SCAN single point, 5 runs (spin-polarised): from 9 s (18 atoms, 256 k-points) to 26 s (36 atoms, 128 k-points, light settings) on 16 vCPUs (AMD EPYC), summing to 84 s.", "Our DFT code, r²SCAN relaxation, 3 runs (spin-polarised): from 8 s (9 atoms, 6×6×6 k-mesh, 4 steps) to 28 s (36 atoms, 100 k-points, 4 steps) on 16 vCPUs (AMD EPYC), summing to 49 s.", "Our DFT code, r²SCAN single point with band energies (9 atoms, 8×8×8 k-mesh, bands at 68 k-points, spin-polarised): 8 s on 16 vCPUs (AMD EPYC).", "Together these used 42 vCPU-minutes."]}}